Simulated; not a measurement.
{"formula": "Ca3Au2", "space_group": "R-3", "property": "Bader charges", "method": {"name": "r²SCAN, with Bader's analysis of the density", "program": "our DFT code", "known_error": "In our tests on over 100 crystals, our DFT code's and VASP's mean charges of an element differed by 0.01 e in the median, and by about 0.3 e at most, in perchlorates, where our DFT code's match a calculation with all the electrons."}, "notes": ["A Bader charge is not an oxidation state: in a salt it's usually smaller, and in an alloy it also counts how the atoms share the space.", "Our own script averages the atoms' charges, and gives any maximum of the density on a bond between two like atoms of a non-metal or metalloid to those atoms.", "Electrons between the atoms, as in an electride, count as an atom's unless the density has a maximum there.", "The values leave out spin–orbit coupling."], "structure": {"cell": {"a": 9.066, "c": 17.496}, "sites": [["Ca", "3a", 0, 0, 0], ["Ca", "6c", 0, 0, 0.2007], ["Ca", "18f", 0.0073, 0.2579, 0.5935], ["Au", "18f", 0.0211, 0.6147, 0.5678]], "relaxed_in": "r²SCAN", "starting_structure": "a calculated one from the Open Quantum Materials Database"}, "values": {"mean_charges_e": {"Ca": 1.32, "Au": -1.98}, "mean_basin_volumes_Å3": {"Ca": 16.6, "Au": 44.3}}, "ground_state": {"method": "r²SCAN", "program": "our DFT code", "energy_above_hull_meV_per_atom": 0, "magnetic_order": "none"}, "run_times": {"this_property": ["Our DFT code, r²SCAN single point with Bader charges (15 atoms, 324 k-points): 23 s on 16 vCPUs (AMD EPYC)."]}}